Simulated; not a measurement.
{"material": "amorphous Tb₂O₃ on monolayer WSe₂", "family": "amorphous insulators on monolayer channels", "design": {"channel": "WSe2", "host": "Tb", "guest": null, "share": 0.1, "nitrogen": 0}, "what": "one periodic stack of partly crystallised Tb₂O₃ and monolayer WSe₂, with two interfaces", "formula": "Tb46W12H8O73Se24", "method": "A stack is periodic, with one perfect trigonal prismatic sheet of 12 formula units between the two faces of a film of the insulator. The film was melted and quenched alone by the learned potential PET-MAD, with every mass set to 25 u, and four hydrogens on each face, which extra anions balance (two H₂O in an oxide). Restraints kept it within 21 Å, the anions apart, and each hydrogen on an anion near its face. That potential, with D3's dispersion, laid the sheet on the film and set the stack's height. Then r²SCAN+rVV10 relaxed its atoms for up to about eight steps at Γ, and r²SCAN at one other k-point lined up the sheet and the film's middle by the potentials at their atoms. The insulator's edges are medians over 6 cells of the glass alone, which PET-MAD quenched and r²SCAN relaxed. They are from PBE0 with 1/ε∞ of exact exchange, in one snapshot of PET-MAD's zero-point and 300 K vibrations. The sheet is cut from the 2H crystal, as r²SCAN+rVV10 relaxes that. Its edges are the free sheet's in HSE06, each moved as spin–orbit coupling moves r²SCAN's. The code is our DFT code, but for the crystal, the spin–orbit shifts and the glass's ε∞, which are VASP's.", "check_against_measurements": {"summary": "This method failed its check, against 20 barriers for holes by photoemission on MoS₂ and WS₂ of one or more layers. A change of insulator was 1.31 eV off (root mean square), where 0.5 was allowed and predicting no change gives 1.28. The values were 1.0 eV off, and the worst, one each of TiO₂ and ZnO, 2.5 eV. Three changes of channel on silica were 0.95 eV off, against 0.57. Six conduction edges by internal photoemission were from 0.4 eV too low to 1.4 eV too high. These figures are from before hydrogen was tethered to the anions in the melt. The channel's gap, which the barrier for electrons subtracts, is unchecked, as are the density, the permittivity and the bonds.", "properties": {}}, "known_limit": "Where our DFT code holds a lanthanide's 4f shell in the core, it uses pslibrary's PAW files with an added f projector. That projector was set by agreement with VASP, so a repeat in VASP isn't wholly independent.", "caveats": ["The barriers rest on the dipoles of the film's faces, which the potential and the assumed amount of hydrogen set, and the standard errors leave that out. The potential feels no long-range field, and nothing keeps a film unpolarised. So a stack's barriers are for the film's middle, between faces whose own can differ by 2 eV. An insulator that is grown on a sheet may meet it quite differently, and its screening of the sheet's gap isn't included.", "A stack has a gap if r²SCAN gives it over 0.3 eV at its one k-point. The others are averaged in, and the mean is unsound if they are the majority.", "The learned potential treated Tb as Y. DFT has Tb with its 4f shell in the core, so the edges leave out any 4f levels.", "By our own rule, a cell is partly crystallised if its cations' strongest Bragg peak is over half a perfect crystal's. Glassy ones have 0.15 to 0.4 of it, and some lie between.", "The hybrid's gaps of these glasses can miss those of real films by about 2 eV either way. Silica's is 9.9 eV against a measured 8.9 (Afanas'ev and Stesmans, 2000).", "The quick quench leaves defects in some films, such as molecules of water, or silicon with under four anions."], "this_stack": {"electron_barrier_ev": 2.14, "hole_barrier_ev": 1.254, "r2scan_gap_at_one_k_point_ev": 1.549}, "mean_of_all_stacks": {"electron_barrier_ev": 2.622, "hole_barrier_ev": 0.774, "percent_with_a_gap": 100.0}, "partly_crystallised": true, "strongest_bragg_peak_of_the_cations": 0.646, "closest_pair_across_without_hydrogen": {"atoms": "Se–O", "angstrom": 3.04}, "hydrogens_on_no_anion": 0, "oxygens_with_two_or_more_hydrogens": 0, "quench_ps": 14.4, "structure_from_learned_potential": {"lattice_angstrom": [[11.424, 0.0, 0.0], [-5.712, 9.894, 0.0], [0.0, 0.0, 24.484]], "sites_fractional": [["W", 0.1727, 0.673, 0.0632], ["Se", 0.8385, 0.3385, 0.9953], ["Se", 0.8404, 0.3424, 0.1314], ["W", 0.3383, 0.005, 0.0645], ["Se", 0.0057, 0.6735, 0.9956], ["Se", 0.0056, 0.6719, 0.1309], ["W", 0.172, 0.1726, 0.0645], ["Se", 0.8393, 0.8403, 0.9959], ["Se", 0.8389, 0.8378, 0.1319], ["W", 0.3372, 0.5032, 0.0636], ["Se", 0.0053, 0.1716, 0.9961], ["Se", 0.0054, 0.1738, 0.1328], ["W", 0.5032, 0.8394, 0.0646], ["Se", 0.172, 0.5054, 0.9954], ["Se", 0.1724, 0.5055, 0.1305], ["W", 0.5038, 0.3378, 0.0639], ["Se", 0.1728, 0.0065, 0.9963], ["Se", 0.172, 0.0059, 0.1324], ["W", 0.6734, 0.6727, 0.0635], ["Se", 0.3376, 0.3374, 0.9957], ["Se", 0.3388, 0.339, 0.1324], ["W", 0.8407, 0.0063, 0.065], ["Se", 0.5042, 0.671, 0.9973], ["Se", 0.5056, 0.6726, 0.1303], ["W", 0.6725, 0.1751, 0.0651], ["Se", 0.339, 0.8397, 0.9956], ["Se", 0.3371, 0.8379, 0.1326], ["W", 0.8385, 0.506, 0.0628], ["Se", 0.5053, 0.1714, 0.9962], ["Se", 0.5046, 0.1724, 0.1327], ["W", 0.0059, 0.8399, 0.0638], ["Se", 0.6706, 0.5049, 0.9955], ["Se", 0.6709, 0.5044, 0.1307], ["W", 0.0052, 0.3391, 0.0635], ["Se", 0.6733, 0.0078, 0.9996], ["Se", 0.6718, 0.0064, 0.1328], ["O", 0.8126, 0.6163, 0.2512], ["O", 0.0668, 0.5938, 0.8603], ["O", 0.5645, 0.0896, 0.6759], ["Tb", 0.5559, 0.4495, 0.5363], ["Tb", 0.508, 0.5846, 0.6782], ["Tb", 0.5852, 0.7584, 0.5541], ["Tb", 0.913, 0.4884, 0.2904], ["O", 0.7488, 0.7258, 0.6056], ["Tb", 0.3473, 0.721, 0.4182], ["Tb", 0.588, 0.7665, 0.8063], ["O", 0.062, 0.3793, 0.5226], ["O", 0.9359, 0.1671, 0.4453], ["Tb", 0.4393, 0.2041, 0.6635], ["Tb", 0.2676, 0.8656, 0.3088], ["O", 0.2726, 0.8633, 0.3992], ["Tb", 0.5926, 0.1206, 0.7691], ["O", 0.0009, 0.9641, 0.6261], ["O", 0.1514, 0.2191, 0.772], ["O", 0.6825, 0.9906, 0.7968], ["O", 0.4768, 0.9455, 0.2659], ["Tb", 0.2447, 0.4839, 0.3103], ["O", 0.6999, 0.3888, 0.3316], ["Tb", 0.7282, 0.0911, 0.8807], ["Tb", 0.2696, 0.146, 0.5514], ["O", 0.2066, 0.6188, 0.5932], ["O", 0.0342, 0.2668, 0.6221], ["O", 0.7146, 0.0767, 0.3354], ["Tb", 0.5668, 0.8323, 0.305], ["O", 0.9193, 0.2233, 0.8453], ["O", 0.2402, 0.0679, 0.7019], ["Tb", 0.1169, 0.8683, 0.6658], ["O", 0.7713, 0.507, 0.5486], ["O", 0.5997, 0.4427, 0.6767], ["Tb", 0.3715, 0.3941, 0.4292], ["O", 0.3991, 0.4084, 0.3399], ["O", 0.1341, 0.9632, 0.2892], ["Tb", 0.3906, 0.088, 0.4206], ["O", 0.4703, 0.506, 0.7722], ["O", 0.2844, 0.2577, 0.6275], ["Tb", 0.218, 0.7355, 0.7968], ["Tb", 0.0442, 0.3879, 0.431], ["Tb", 0.7143, 0.3968, 0.4203], ["O", 0.2788, 0.4962, 0.6851], ["O", 0.1265, 0.5671, 0.2553], ["Tb", 0.2574, 0.4553, 0.7725], ["Tb", 0.7042, 0.7362, 0.4186], ["Tb", 0.9187, 0.0783, 0.7862], ["O", 0.5359, 0.6037, 0.4788], ["O", 0.8844, 0.9196, 0.378], ["O", 0.6015, 0.8545, 0.8898], ["O", 0.7003, 0.7224, 0.7369], ["O", 0.1342, 0.2645, 0.2858], ["Tb", 0.9151, 0.825, 0.304], ["O", 0.1191, 0.8607, 0.7995], ["Tb", 0.9378, 0.1659, 0.5415], ["Tb", 0.9813, 0.5168, 0.5427], ["O", 0.6115, 0.1398, 0.4513], ["Tb", 0.2428, 0.8148, 0.5421], ["O", 0.9143, 0.4647, 0.4532], ["O", 0.9726, 0.9469, 0.7353], ["O", 0.2546, 0.4966, 0.406], ["O", 0.6711, 0.6978, 0.3296], ["O", 0.5678, 0.8345, 0.4021], ["Tb", 0.9113, 0.1883, 0.29], ["Tb", 0.8121, 0.2307, 0.6587], ["O", 0.7946, 0.6107, 0.4211], ["O", 0.3098, 0.9708, 0.6138], ["Tb", 0.7208, 0.0418, 0.4192], ["O", 0.4673, 0.5521, 0.5903], ["Tb", 0.1, 0.1556, 0.6774], ["O", 0.8185, 0.9523, 0.2609], ["O", 0.4049, 0.0908, 0.3336], ["O", 0.5742, 0.8019, 0.652], ["Tb", 0.9273, 0.8443, 0.5471], ["Tb", 0.8917, 0.4053, 0.8143], ["O", 0.4513, 0.5973, 0.2572], ["Tb", 0.6118, 0.4327, 0.7671], ["Tb", 0.433, 0.88, 0.6498], ["O", 0.8106, 0.2818, 0.2517], ["O", 0.8674, 0.0955, 0.7009], ["O", 0.5172, 0.3302, 0.4554], ["Tb", 0.28, 0.1873, 0.3024], ["Tb", 0.8, 0.8803, 0.674], ["O", 0.3398, 0.0217, 0.5052], ["O", 0.2455, 0.1674, 0.4045], ["O", 0.0366, 0.7385, 0.5831], ["O", 0.7693, 0.8858, 0.5021], ["O", 0.7991, 0.5402, 0.81], ["O", 0.2492, 0.7771, 0.7034], ["O", 0.5021, 0.2487, 0.5756], ["Tb", 0.2396, 0.4287, 0.5848], ["Tb", 0.5818, 0.4916, 0.2898], ["Tb", 0.0402, 0.0389, 0.4346], ["Tb", 0.0217, 0.6962, 0.4218], ["O", 0.3117, 0.3381, 0.5175], ["Tb", 0.804, 0.5634, 0.636], ["Tb", 0.5554, 0.1051, 0.5397], ["O", 0.3738, 0.6777, 0.7999], ["O", 0.9156, 0.4471, 0.6311], ["O", 0.4645, 0.2189, 0.7601], ["Tb", 0.1128, 0.5644, 0.6754], ["O", 0.6758, 0.2251, 0.8477], ["O", 0.0313, 0.8554, 0.4699], ["O", 0.0159, 0.6978, 0.3332], ["O", 0.3876, 0.9695, 0.8154], ["O", 0.9531, 0.6785, 0.7001], ["O", 0.0903, 0.5063, 0.7632], ["O", 0.3451, 0.7119, 0.3317], ["O", 0.4754, 0.2838, 0.2542], ["O", 0.4682, 0.8743, 0.555], ["Tb", 0.5874, 0.1725, 0.2809], ["O", 0.7505, 0.1458, 0.5745], ["O", 0.9999, 0.3858, 0.3423], ["Tb", 0.2457, 0.0765, 0.7854], ["O", 0.0598, 0.0702, 0.525], ["O", 0.8379, 0.8737, 0.8378], ["Tb", 0.9055, 0.7511, 0.7796], ["O", 0.7709, 0.3077, 0.739], ["O", 0.1636, 0.6607, 0.4777], ["H", 0.1485, 0.58, 0.2171], ["H", 0.8166, 0.9425, 0.2217], ["H", 0.4358, 0.6027, 0.2189], ["H", 0.816, 0.6225, 0.212], ["H", 0.0467, 0.6276, 0.8929], ["H", 0.8329, 0.8645, 0.877], ["H", 0.549, 0.8, 0.9201], ["H", 0.4084, 0.9797, 0.8539]]}, "structure_after_r2scan": {"lattice_angstrom": [[11.424, 0.0, 0.0], [-5.712, 9.894, 0.0], [0.0, 0.0, 24.484]], "sites_fractional": [["W", 0.2543, 0.6736, 0.0649], ["Se", 0.9221, 0.3408, 0.9952], ["Se", 0.9233, 0.3413, 0.1333], ["W", 0.4211, 0.0061, 0.0659], ["Se", 0.0885, 0.6748, 0.9967], ["Se", 0.0868, 0.6741, 0.1326], ["W", 0.2555, 0.1747, 0.0649], ["Se", 0.9226, 0.8409, 0.9962], ["Se", 0.9218, 0.8406, 0.1331], ["W", 0.4221, 0.5061, 0.0641], ["Se", 0.0888, 0.1732, 0.9959], ["Se", 0.0884, 0.1744, 0.1334], ["W", 0.5859, 0.8388, 0.0646], ["Se", 0.255, 0.5074, 0.9962], ["Se", 0.2545, 0.5052, 0.1322], ["W", 0.5857, 0.3388, 0.0641], ["Se", 0.2559, 0.0077, 0.997], ["Se", 0.2548, 0.0076, 0.134], ["W", 0.7556, 0.6736, 0.0641], ["Se", 0.4205, 0.3395, 0.9956], ["Se", 0.4218, 0.3411, 0.1333], ["W", 0.9238, 0.0079, 0.0647], ["Se", 0.5888, 0.6733, 0.9962], ["Se", 0.5893, 0.6733, 0.1325], ["W", 0.7566, 0.1774, 0.065], ["Se", 0.4189, 0.8403, 0.9973], ["Se", 0.421, 0.839, 0.1341], ["W", 0.922, 0.5058, 0.064], ["Se", 0.5867, 0.1714, 0.9966], ["Se", 0.5883, 0.1745, 0.1336], ["W", 0.0885, 0.8414, 0.0649], ["Se", 0.7543, 0.5059, 0.9958], ["Se", 0.7537, 0.5037, 0.1312], ["W", 0.0873, 0.3392, 0.0639], ["Se", 0.7558, 0.0079, 0.998], ["Se", 0.7543, 0.0082, 0.1317], ["O", 0.7915, 0.6229, 0.2517], ["O", 0.039, 0.5964, 0.8617], ["O", 0.5448, 0.0916, 0.6759], ["Tb", 0.5354, 0.4501, 0.5368], ["Tb", 0.4819, 0.5822, 0.6779], ["Tb", 0.5614, 0.7589, 0.5539], ["Tb", 0.8922, 0.4854, 0.288], ["O", 0.7253, 0.7286, 0.6049], ["Tb", 0.324, 0.7238, 0.4173], ["Tb", 0.5641, 0.7576, 0.8061], ["O", 0.0352, 0.3778, 0.5239], ["O", 0.9179, 0.1719, 0.4453], ["Tb", 0.417, 0.2037, 0.6635], ["Tb", 0.2431, 0.8699, 0.3091], ["O", 0.2428, 0.8637, 0.3998], ["Tb", 0.5725, 0.1214, 0.7689], ["O", 0.9785, 0.9695, 0.6245], ["O", 0.1281, 0.2173, 0.7741], ["O", 0.6584, 0.9869, 0.7981], ["O", 0.4493, 0.9421, 0.262], ["Tb", 0.2255, 0.483, 0.3101], ["O", 0.6767, 0.3795, 0.3265], ["Tb", 0.6999, 0.082, 0.8817], ["Tb", 0.246, 0.1455, 0.5512], ["O", 0.1841, 0.6196, 0.5948], ["O", 0.0066, 0.2639, 0.6223], ["O", 0.6814, 0.0733, 0.3344], ["Tb", 0.5444, 0.8324, 0.3059], ["O", 0.8942, 0.215, 0.8497], ["O", 0.2181, 0.07, 0.7032], ["Tb", 0.0946, 0.8727, 0.6649], ["O", 0.7532, 0.5176, 0.5488], ["O", 0.5759, 0.4417, 0.6762], ["Tb", 0.3551, 0.3999, 0.4297], ["O", 0.3795, 0.4113, 0.3395], ["O", 0.1085, 0.9675, 0.292], ["Tb", 0.3704, 0.0895, 0.4204], ["O", 0.4502, 0.5123, 0.7736], ["O", 0.2621, 0.2596, 0.6276], ["Tb", 0.195, 0.736, 0.7982], ["Tb", 0.0239, 0.3928, 0.4325], ["Tb", 0.6886, 0.3828, 0.4158], ["O", 0.2518, 0.4917, 0.6871], ["O", 0.0993, 0.5372, 0.2494], ["Tb", 0.2332, 0.454, 0.7751], ["Tb", 0.6969, 0.7412, 0.4197], ["Tb", 0.8968, 0.0742, 0.7883], ["O", 0.5244, 0.607, 0.479], ["O", 0.8497, 0.9434, 0.3733], ["O", 0.5834, 0.8397, 0.8915], ["O", 0.6825, 0.716, 0.7354], ["O", 0.1102, 0.2619, 0.2898], ["Tb", 0.8873, 0.8291, 0.3033], ["O", 0.0977, 0.8647, 0.8045], ["Tb", 0.9128, 0.1595, 0.541], ["Tb", 0.9565, 0.519, 0.5428], ["O", 0.5873, 0.1346, 0.4508], ["Tb", 0.2231, 0.8106, 0.5434], ["O", 0.887, 0.4652, 0.4533], ["O", 0.9525, 0.9448, 0.7343], ["O", 0.2345, 0.5002, 0.4052], ["O", 0.6516, 0.7042, 0.3298], ["O", 0.5442, 0.8292, 0.4022], ["Tb", 0.8861, 0.1838, 0.2929], ["Tb", 0.7911, 0.2316, 0.6585], ["O", 0.7611, 0.5942, 0.4062], ["O", 0.2899, 0.9744, 0.6146], ["Tb", 0.7013, 0.0367, 0.4184], ["O", 0.4428, 0.551, 0.5899], ["Tb", 0.078, 0.1584, 0.6791], ["O", 0.7966, 0.9496, 0.259], ["O", 0.3843, 0.0904, 0.3326], ["O", 0.5495, 0.7994, 0.6545], ["Tb", 0.9, 0.8434, 0.5449], ["Tb", 0.8673, 0.4028, 0.8167], ["O", 0.4333, 0.6023, 0.2569], ["Tb", 0.5908, 0.4354, 0.7672], ["Tb", 0.4104, 0.8808, 0.6514], ["O", 0.7912, 0.2766, 0.248], ["O", 0.845, 0.0967, 0.7037], ["O", 0.4975, 0.3291, 0.4559], ["Tb", 0.2606, 0.1901, 0.3034], ["Tb", 0.777, 0.8813, 0.6742], ["O", 0.3091, 0.0151, 0.5046], ["O", 0.2292, 0.172, 0.4035], ["O", 0.0164, 0.7449, 0.5806], ["O", 0.7442, 0.8993, 0.5043], ["O", 0.7764, 0.5386, 0.8126], ["O", 0.227, 0.7791, 0.7051], ["O", 0.4796, 0.2475, 0.5748], ["Tb", 0.2129, 0.4269, 0.5853], ["Tb", 0.5666, 0.4939, 0.2923], ["Tb", 0.0178, 0.0453, 0.4298], ["Tb", 0.9909, 0.6893, 0.4183], ["O", 0.2859, 0.3383, 0.5168], ["Tb", 0.7805, 0.5662, 0.6373], ["Tb", 0.5323, 0.1031, 0.5393], ["O", 0.3488, 0.6748, 0.8056], ["O", 0.8906, 0.449, 0.6311], ["O", 0.4438, 0.2204, 0.7608], ["Tb", 0.0864, 0.5653, 0.6776], ["O", 0.6538, 0.2229, 0.849], ["O", 0.9461, 0.8329, 0.4563], ["O", 0.0011, 0.6979, 0.3296], ["O", 0.3681, 0.9697, 0.8156], ["O", 0.9374, 0.6772, 0.7008], ["O", 0.068, 0.5063, 0.7657], ["O", 0.3193, 0.7147, 0.3309], ["O", 0.4535, 0.2853, 0.252], ["O", 0.4453, 0.8741, 0.5569], ["Tb", 0.5652, 0.1685, 0.2774], ["O", 0.727, 0.1443, 0.5749], ["O", 0.9696, 0.3835, 0.3432], ["Tb", 0.2262, 0.0799, 0.7875], ["O", 0.0378, 0.062, 0.5204], ["O", 0.8113, 0.8676, 0.8375], ["Tb", 0.8861, 0.7495, 0.7804], ["O", 0.7503, 0.3115, 0.74], ["O", 0.1352, 0.6581, 0.4772], ["H", 0.1488, 0.5985, 0.2202], ["H", 0.792, 0.9449, 0.2197], ["H", 0.4137, 0.6063, 0.219], ["H", 0.7893, 0.6314, 0.2126], ["H", 0.0088, 0.6383, 0.8879], ["H", 0.8005, 0.8573, 0.8765], ["H", 0.5057, 0.7896, 0.9145], ["H", 0.3886, 0.9827, 0.854]]}, "definitions": "The barrier for holes is the channel's valence edge less the insulator's, and that for electrons is the insulator's conduction edge less the channel's. By our own rule, the glass's valence edge passes over one filled level for every 20 anions, which in oxides usually puts it 0.2 to 0.7 eV under the highest, and with nitrogen can put it further. Its conduction edge passes over up to as many empty levels that are spread over fewer than ten atoms.", "run_times": ["r²SCAN and HSE06 on the channel in our DFT code, 2 runs (3 to 12 atoms): 24 to 45 s each on 16 vCPUs (AMD EPYC, Intel Xeon).", "melt, quench and vibrations of the glass with PET-MAD, 6 runs (95 atoms): 2,027 to 2,539 s each on 4 vCPUs (AMD EPYC).", "r²SCAN relaxation of the glass in our DFT code, 6 runs (95 atoms): 109 to 561 s each on 16 vCPUs (AMD EPYC, Intel Xeon).", "levels of the glass in our DFT code, once with HSE06 and twice with dielectric-dependent PBE0, 6 runs (95 atoms): 208 to 405 s each on 16 vCPUs (AMD EPYC).", "melt and quench of the film with PET-MAD, 16 runs (127 atoms): 1,798 to 2,448 s each on 4 vCPUs (AMD EPYC).", "relaxation of the sheet on the film with PET-MAD and D3, 16 runs (163 atoms): 345 to 627 s each on 4 vCPUs (AMD EPYC).", "r²SCAN+rVV10 relaxation of the stack in our DFT code, 16 runs (163 atoms): 105 to 261 s each on 16 vCPUs (AMD EPYC, Intel Xeon)."]}